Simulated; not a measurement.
{"formula": "RbLuFeO3", "space_group": "Cmcm", "property": "band gap", "method": {"name": "HSE06, without phonons or spin–orbit coupling", "program": "dft", "known_error": "In our tests on 44 magnetic insulators of 3d metals, HSE06 missed the measured gap, mostly an edge of absorption, by 0.7 eV on average, and was usually too wide."}, "notes": ["Whether the gap is direct is judged in the zone of the magnetic cell, which is twice as large as the crystal's primitive cell and folds its bands.", "The remaining notes are on the crystal's structure and ground state.", "r²SCAN+U can choose the wrong magnetic order, or give one to a crystal that really has none."], "caution": "The crystal's structure or ground state is in some doubt; see the notes after the results.", "values": {"band_gap_eV": 2.43, "gap_type": "direct", "least_direct_gap_eV": 2.43, "sizes_of_the_largest_moments_within_atomic_spheres_μB": {"Fe": 3.21}}, "structure": {"cell": {"a": 3.475, "b": 12.858, "c": 8.977}, "sites": [["Rb", "4c", 0, 0.2699, 0.25], ["Lu", "4a", 0, 0, 0], ["Fe", "4c", 0, 0.5385, 0.25], ["O", "4c", 0, 0.9567, 0.25], ["O", "8f", 0, 0.3952, 0.5539]], "relaxed_in": "r²SCAN+U (U = 2.5 eV on Fe)", "starting_structure": "a calculated one from the Open Quantum Materials Database"}, "ground_state": {"method": "r²SCAN+U", "program": "dft", "energy_above_hull_meV_per_atom": 198, "band_gap_eV": 1.84, "magnetic_order": "antiferromagnetic"}, "notes_on_the_results": {"notes": ["The remaining notes are on the crystal's structure and ground state.", "Started from a learned potential's guess instead, DFT relaxes the crystal into another form, with space group Cmcm and 17.17 Å³ per atom, which is 61 meV per atom lower, and which the energy above the hull doesn't count.", "The lowest calculated mixture of competing phases rests on the fitted energy of Fe, with which that metal's compounds are usually off by 0.1 eV for each of its atoms, and seldom by over 0.3. Alloys and other metal-rich compounds of Fe are left out in r²SCAN+U, and one of them might lower the mixture."]}, "run_times": {"this_property": ["HSE06 single point with band energies (24 atoms, 20 k-points, bands at 7 k-points, spin-polarised): 42 s on 16 vCPUs (AMD EPYC)."]}}